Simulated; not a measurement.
{"formula": "BaCd2As2", "space_group": "P-3m1", "property": "point defect", "of": {"defect": "Cd on Ba's site"}, "method": {"name": "DD-RSH-CAM supercell at one k-point, with the atoms held where r²SCAN+rVV10 left them after a search in PBEsol, and corrected for its size", "program": "VASP 6.6.1, with our DFT code for the band gap and the permittivities, and pydefect 0.10.1 for the correction"}, "notes": ["Charges from +2 to −2 were calculated, in a supercell of 50 atoms whose images lie 11.0 Å apart. There, at one mean-value k-point, away from Γ, VASP relaxed 18 defect structures with PBEsol, and then, with r²SCAN+rVV10, the best at each charge that the defect held. A relaxation stops, often at its first step in the second functional, once it is predicted to gain under 4 meV more in the first or 8 meV in the second, and that gain is counted. One that runs out of steps may have up to 50 meV left. The size correction (after Kumagai and Oba) uses a static permittivity of 19 to 23 by axis.", "An electron that might trap itself beside it wasn't sought. Only the nearest neighbours are listed, so longer bonds may be left out."], "caution": "The crystal's structure or ground state is in some doubt; see the notes after the results.", "structure": {"cell": {"a": 4.521, "c": 7.688}, "sites": [["Ba", "1a", 0, 0, 0], ["Cd", "2d", "1/3", "2/3", 0.3708], ["As", "2d", "1/3", "2/3", 0.7367]], "relaxed_in": "r²SCAN+rVV10", "starting_structure": "a calculated one from the Materials Project"}, "values": {"host_band_gap_eV": 1.04, "stable_charges": [0], "transition_levels": []}, "ground_state": {"method": "r²SCAN+rVV10", "program": "our DFT code", "energy_above_hull_meV_per_atom": 0, "magnetic_order": "none"}, "notes_on_the_results": {"notes": ["VASP then ran DD-RSH-CAM on one of the defect's structures and on the perfect cell, with the atoms held. Those are the states that were stable in r²SCAN or might become so, and the hybrid hasn't tested any other charge. The valence-band top is the perfect cell's highest level, moved by r²SCAN's step from its k-point to the true top, and the gap of 1.0 eV is DD-RSH-CAM's by our DFT code. DD-RSH-CAM's share of exact exchange falls from 100% at short range to 8% at long range, which is the inverse of the crystal's electronic permittivity, and is half way between at 0.4 Å.", "The defect is neutral at every Fermi level, with no level found in the gap. No positive state was found to be stable in the gap. No negative state was found to be stable in the gap.", "Counting from the valence-band top, the study from r²SCAN+rVV10's energies, in HSE06's gap of 1.0 eV, has no level in the gap.", "At a charge of 0, it has 3 As at 2.83 Å and 5 Cd at 3.30 to 4.02 Å, where Ba had 6 As at 3.30 Å and 6 Cd at 3.86 Å (of which 1 Cd is now 4.56 Å away and 3 As are now 3.76 Å away), and lies 0.8 Å off the site.", "The remaining notes are on the crystal's structure and ground state.", "Learned potentials relaxed some other structures of this formula and put them higher, and DFT didn't calculate them, so one may still be lower.", "At its size, the gap in r²SCAN+rVV10 is typically 20 to 40% too narrow, by our tests, and can be under half the real one."], "on_the_method": {"known_error": "This sort of defect wasn't checked systematically, but donors' levels deeper than 0.1 eV were 0.4 eV from measured ones on average, and anion vacancies' 0.2 eV."}}, "run_times": {"this_property": ["Our DFT code, r²SCAN DFPT permittivity and Born charges with their ground state (5 atoms, 320 k-points, 845-point k-mesh for the density and further k-points of its own for the field's response): 3.6 min on 4 vCPUs (Intel Xeon Platinum 8259CL).", "Our DFT code, RPA@r²SCAN dielectric matrix at one q-point with its ground state (5 atoms, 4 k-points, 1,221 empty bands, 150 eV screening cutoff): 11 s on 16 vCPUs (Intel Xeon).", "Our DFT code, DD-RSH-CAM single point (5 atoms, 144 k-points): 42 s on 16 vCPUs (Intel Xeon).", "Our DFT code, DD-RSH-CAM's screened stand-in single point with band energies (5 atoms, 144 k-points, bands at 2 k-points): 62 s on 16 vCPUs (Intel Xeon).", "Our DFT code, r²SCAN single point, 2 runs (5 atoms): 4 s (75 k-points) and 6 s (320 k-points) on 4 vCPUs (AMD EPYC).", "Our DFT code, r²SCAN single point with band energies, 5 runs (5 atoms, 196 k-points): from 5 s (bands at 6 k-points) to 11 s (bands at 118 k-points) on 4 vCPUs (AMD EPYC), summing to 35 s.", "Our DFT code, HSE06 single point with band energies (5 atoms, 144 k-points, bands at 1 k-point): 22 s on 16 vCPUs (AMD EPYC).", "Our DFT code, r²SCAN single point with band energies (5 atoms, 196 k-points, bands at 4 k-points): 13 s on 4 vCPUs (Intel Xeon).", "Our DFT code, r²SCAN DFPT Γ-point phonons, permittivity and Born charges with their ground state (5 atoms, 320 k-points, 845-point k-mesh for the density and further k-points of its own for the field's response): 42 s on 16 vCPUs (AMD EPYC).", "pydefect, finite-size charge corrections, 16 runs: 2 to 3 s each on 4 vCPUs, summing to 38 s.", "Its runs, timed or not, include those on the perfect crystal, and the semilocal search for the defect's structures."]}}